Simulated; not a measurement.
{"property": "segregation of a dopant, solute or vacancy to a planar fault", "host": "Ir", "host_structure": "fcc", "fault": "intrinsic stacking fault on (1 1 1)", "guest": "La on a site of Ir", "series": ["Guests on sites of Ir at the intrinsic stacking fault on (1 1 1) in fcc Ir"], "definition": "A segregation energy is that of the cell with the guest at a site, less that with it at the reference, 12.2 Å from the fault's middle. A negative one means that the fault binds the guest.", "method": "r²SCAN, with plane waves and PAW, in a fixed periodic cell of 132 sites, in which the faults lie 24 Å apart and the guest 9.4 Å from its images. The learned potential PET-MAD, which knows no charge, relaxed 15 starts, with the guest or its neighbours pushed off each site. r²SCAN relaxed every atom, from each ideal site, keeping each start's symmetry. The plane waves faded out smoothly about a cutoff of 570 eV, with Gaussian smearing of 0.2 eV, and energies are taken to zero width. It was relaxed on 4×4×1 k-points, and its energy is on 7×7×2. The DFT code's search for lower electronic states ran on each final structure, on the coarser mesh, and included magnetic ones. PBEsol and RPBE repeated the main sites as single points on r²SCAN's structures, at 330 and 330 eV. The structures were scaled by 0.996 for PBEsol and 1.011 for RPBE, which brings the pure host to that functional's own volume. There is no spin–orbit coupling, and no vibration or temperature. Neighbours are listed out to 3.32 Å, or to 1.22 times the nearest one's distance if that is more.", "known_errors": "No segregation energy has been checked directly. The changes that they imply in an intrinsic fault's energy missed their check against four measured alloys of Cu and Ag, with 5 to 10% of solute: all fell, as measured, but the median error was 75% (8 mJ/m²), and the three of Cu fell too far. Wider or longer cells, or denser k-meshes, moved the energies of ten substitutional solutes in nonmagnetic elemental metals by 0.005 eV (5%) on average, and at most by 0.02. Larger cells weren't tried in compounds. A search with three times the starts and no symmetry changed one of 13 cases drawn at random, none of them an interstitial, by over 0.01 eV. That was Ni in TiN, by 0.06, which can leave its site in several directions. A metal's expansion is an estimate, corrected by the finer mesh's stress and a guessed stiffness, and can differ by 0.05 Å from its relaxed structure's.", "segregation_energy_on_the_site_nearest_the_fault's_middle_eV": {"r2SCAN": -0.497, "PBEsol": -0.409, "RPBE": -0.413}, "agreement": "The methods agree on the sign. They span 0.088, or 20% of their mean size.", "sites": [{"height_ang": -1.12, "segregation_energy_eV": {"r2SCAN": -0.497, "PBEsol": -0.409, "RPBE": -0.413}, "r2SCAN": {"without_the_guest": {"stacking": "hexagonal", "neighbours_ang": "9 Ir at 2.718, 3 Ir at 2.741", "bader_charge_e": -0.02}, "neighbours_ang": "9 Ir at 2.812, 3 Ir at 2.857", "move_off_the_site_ang": 0.07, "bader_charge_e": 1.27, "segregation_on_the_coarser_mesh_eV": -0.549}}, {"height_ang": -3.34, "segregation_energy_eV": {"r2SCAN": -0.232, "PBEsol": -0.182, "RPBE": -0.189}, "r2SCAN": {"without_the_guest": {"stacking": "cubic", "neighbours_ang": "6 Ir at 2.715, 6 Ir at 2.719", "bader_charge_e": 0.02}, "neighbours_ang": "6 Ir at 2.796, 3 Ir at 2.815, 3 Ir at 2.858", "move_off_the_site_ang": 0.05, "bader_charge_e": 1.27, "segregation_on_the_coarser_mesh_eV": -0.261}}, {"height_ang": -5.55, "segregation_energy_eV": {"r2SCAN": 0.105}, "r2SCAN": {"without_the_guest": {"stacking": "cubic", "neighbours_ang": "3 Ir at 2.713, 9 Ir at 2.720", "bader_charge_e": 0.0}, "neighbours_ang": "6 Ir at 2.798, 3 Ir at 2.822, 3 Ir at 2.834", "move_off_the_site_ang": 0.01, "bader_charge_e": 1.27, "segregation_on_the_coarser_mesh_eV": 0.037}}, {"height_ang": -10.0, "segregation_energy_eV": {"r2SCAN": -0.008}, "r2SCAN": {"without_the_guest": {"stacking": "cubic", "neighbours_ang": "12 Ir at 2.719", "bader_charge_e": 0.0}, "neighbours_ang": "6 Ir at 2.798, 6 Ir at 2.827", "move_off_the_site_ang": 0.01, "bader_charge_e": 1.27, "segregation_on_the_coarser_mesh_eV": -0.031}}, {"height_ang": -12.22, "role": "the reference", "stands_at_eV": 0.0, "r2SCAN": {"without_the_guest": {"stacking": "cubic", "neighbours_ang": "12 Ir at 2.719", "bader_charge_e": 0.0}, "neighbours_ang": "6 Ir at 2.798, 6 Ir at 2.827", "move_off_the_site_ang": 0.0, "bader_charge_e": 1.27}}], "change_in_the_fault's_energy_for_each_percent_of_those_sites_mJ_per_m2": {"about": "It's an estimate for dilute guests spread at random, with no segregation. One part sums the energies on the 6 atomic planes of Ir nearest the fault, and is uncertain by about 1.2, from the reference alone. The other is from the clean fault's energies in the DFT code under biaxial strains of ±2%, as each per cent changes the lattice by +0.296%, taken as alike along all axes.", "r2SCAN": -36.1, "its_parts": {"from_the_sites": -31.2, "from_the_lattice": -4.9}}, "relaxation_volume_at_the_reference_from_the_cell's_pressure_r2SCAN_ang3": 12.6, "clean_fault_r2SCAN": {"energy_mJ_per_m2": 437, "expansion_along_the_normal_ang": 0.01, "volume_for_each_site_ang3": 14.22}, "perfect_crystal_r2SCAN": {"space_group": "Fm-3m (225)", "unstrained_cell_to_which_the_indices_refer": {"a_ang": 3.845, "b_ang": 3.845, "c_ang": 3.845, "alpha": 90.0, "beta": 90.0, "gamma": 90.0}, "bulk_modulus_at_fixed_shape_and_sites_GPa": 377}, "structures_r2SCAN": {"about": "The atoms are those nearest the guest, in Å from it, with z along the fault's normal.", "cell_ang": [[8.157, -4.709, 0.0], [0.0, 9.419, 0.0], [0.0, 0.0, 24.431]], "at_a_height_of_-1.12_ang": ["La 0.000 0.000 0.000", "Ir 1.446 0.835 2.263", "Ir 1.407 2.433 -0.075", "Ir 2.811 0.002 -0.075", "Ir -1.403 -2.435 -0.075", "Ir 0.000 -1.669 2.263", "Ir 1.403 -2.435 -0.075", "Ir -2.811 0.002 -0.075", "Ir -1.446 0.835 2.263", "Ir -1.407 2.433 -0.075", "Ir 1.397 0.807 -2.358", "Ir 0.000 -1.613 -2.358", "Ir -1.397 0.807 -2.358", "Ir -2.696 -1.557 2.179", "Ir 2.696 -1.557 2.179", "Ir 0.000 3.113 2.179", "Ir -2.702 -1.560 -2.287", "Ir 2.702 -1.560 -2.287", "Ir 0.000 3.120 -2.287", "Ir 0.000 0.000 4.400", "Ir 4.076 2.354 -0.077", "Ir 0.000 -4.707 -0.077", "Ir -4.076 2.354 -0.077", "Ir 1.373 -3.934 2.196", "Ir -2.721 3.156 2.196", "Ir 1.358 -3.932 -2.314", "Ir -2.726 3.142 -2.314", "Ir -1.361 -0.786 -4.521", "Ir 0.000 1.571 -4.521", "Ir 1.361 -0.786 -4.521"], "at_the_reference": ["La 0.000 0.000 0.000", "Ir 1.399 2.423 0.000", "Ir 2.798 0.000 0.000", "Ir -1.399 -2.423 0.000", "Ir 1.399 -2.423 0.000", "Ir -2.798 0.000 0.000", "Ir -1.399 2.423 0.000", "Ir 1.406 0.812 -2.314", "Ir -1.406 -0.812 2.314", "Ir 1.406 -0.812 2.314", "Ir 0.000 -1.623 -2.314", "Ir 0.000 1.623 2.314", "Ir -1.406 0.812 -2.314", "Ir 2.707 1.563 2.220", "Ir -2.707 -1.563 -2.220", "Ir 0.000 -3.125 2.220", "Ir 2.707 -1.563 -2.220", "Ir -2.707 1.563 2.220", "Ir 0.000 3.125 -2.220", "Ir 4.078 2.355 0.000", "Ir 0.000 4.709 0.000", "Ir 4.078 -2.355 0.000", "Ir 2.725 -3.144 2.239", "Ir 1.360 -3.932 -2.239", "Ir -1.360 3.932 2.239", "Ir -2.725 3.144 -2.239", "Ir 1.363 0.787 4.468", "Ir -1.363 -0.787 -4.468", "Ir 0.000 -1.574 4.468", "Ir 1.363 -0.787 -4.468"]}, "run_times": ["r²SCAN relaxation of the perfect crystal, in the DFT code (1 atoms): 14 s on 8 vCPUs (AMD EPYC).", "r²SCAN relaxation of a fault, with single points of it and of the perfect crystal, in the DFT code, in which at least one calculation stopped for want of memory (11 atoms): 489 s on 16 vCPUs (AMD EPYC).", "a search of a guest's sites and forms on the learned potential PET-MAD (132 atoms): 73 s on 16 vCPUs (AMD EPYC).", "r²SCAN runs of the wide cell without a guest, in the DFT code, 2 runs (132 atoms): 140 to 470 s each on 16 vCPUs (AMD EPYC).", "r²SCAN relaxation and single point of a guest at one site, in the DFT code, 5 runs (132 atoms): 1,544 to 3,686 s each on 16 vCPUs (AMD EPYC, Intel Xeon).", "PBEsol search for the perfect crystal's volume, in the DFT code (1 atoms): 5 s on 8 vCPUs (AMD EPYC).", "PBEsol single points on r²SCAN's structures, in the DFT code, 3 runs (132 atoms): 430 to 887 s each on 16 vCPUs (AMD EPYC).", "RPBE search for the perfect crystal's volume, in the DFT code (1 atoms): 4 s on 8 vCPUs (AMD EPYC).", "RPBE single points on r²SCAN's structures, in the DFT code, 3 runs (132 atoms): 470 to 852 s each on 16 vCPUs (AMD EPYC)."]}